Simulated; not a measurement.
{"material": "amorphous Al₈₈La₁₂ oxide", "family": "amorphous high-κ oxides", "design": {"base": "Al", "second": "La", "second_percent": 12, "third": null, "third_percent": 0, "fourth": null, "fourth_percent": 0, "nitrogen": 0}, "nominal_atomic_percent": {"Al": 35.2, "La": 4.8, "O": 60.0}, "method": "One cell of this glass, which learned potentials quenched from the melt and DFT then relaxed. One cell's values scatter about the glass's. Springs kept the hot anions from pairing. So fast a quench leaves more disorder than a real glass has, and the composition may really crystallise or unmix. VASP then calculated the cells in r²SCAN+rVV10 at one k-point, without spin. A cell counts as relaxed if no force is over 0.15 eV/Å. A learned potential proposes how the ions follow a strain or a field, and directions in which it slides are pinned. That can leave one cell's modulus a fifth too high. The moduli are Voigt's averages, an upper bound. Neighbours are counted within 1.32 times the cation's usual distance to its three nearest anions, and their means are over the cations. The mean bond length averages each kind of bond's median. The formation energy is from the elements' crystals and molecules, whose runs had their own cutoff and k-meshes, with no correction. ε∞ and the Born charges are plain r²SCAN's. The spectrum is VASP's r²SCAN+U, with a U of 3 eV on La's 4f shell, in Dudarev's form. It is of independent electrons on a 2×2×2 mesh, with the empty bands raised by HSE06's shift from r²SCAN+U's levels. Tauc's line is fitted where α is 30,000 to 200,000 per cm, and no gap is given where it ends well below the cells' lowest transitions. The index is at 633 nm, from ε∞ in a finite field, with that spectrum's dispersion.", "check_against_measurements": {"summary": "Against measurements on dense films and bulk glasses of oxides and oxynitrides, this method's mean error, and its root-mean-square error in a change, were: density 1% low and 5% (45 cases); Young's modulus 18% low and 21% (29 cases); index 1% high and 3% (34 cases); dielectric constant κ 3% low and 37% (76 cases); Tauc gap 13% low and 23% (31 cases, and 1 with no value). Over amorphous materials of all sorts, they were 1% high and 2% for 50 bond lengths, and 1% high and 13% for 53 coordination numbers. No formation energy or thermal conductivity was compared. Those cases had no U on La, so the Tauc gap and the index with it haven't been compared with measurements.", "properties": {"density": {"bar": "met", "least_change_taken_as_resolved": "12%"}, "Young's modulus": {"bar": "missed, with an error in a change of 21% (23% among films), against a bar of 11% and 64% for predicting no change", "least_change_taken_as_resolved": "26%"}, "refractive index": {"bar": "missed, with an error in a change of 4.1% among films, against a bar of 3.5% and 19% for predicting no change", "least_change_taken_as_resolved": "7%"}, "dielectric constant κ": {"bar": "missed, with an error in a change of 37% (45% among films), against a bar of 15% and 90% for predicting no change", "least_change_taken_as_resolved": "57%"}, "Tauc gap": {"bar": "missed, with an error in a change of 23%, against a bar of 9% and 39% for predicting no change", "least_change_taken_as_resolved": "26%"}, "mean bond length": {"bar": "missed, with an error in a change of 2.7% among films, against a bar of 2% and 22% for predicting no change", "least_change_taken_as_resolved": "4%"}, "mean coordination number": {"bar": "missed, with an error in a change of 13% (15% among films), against a bar of 10% and 69% for predicting no change", "least_change_taken_as_resolved": "17%"}}}, "atoms_in_the_cell": {"Al": 35, "La": 5, "O": 60}, "density_g_per_cm3": 3.644, "youngs_modulus_gpa": 124.836, "mean_coordination": 4.75, "mean_bond_length_angstrom": 1.916, "formation_energy_ev_per_atom": -3.289, "static_dielectric_constant": 10.374, "refractive_index": 1.724, "tauc_gap_ev": 5.799, "bulk_modulus_gpa": 106.262, "shear_modulus_gpa": 47.859, "electronic_dielectric_constant": 2.924, "hse06_gap_between_levels_at_gamma_ev": 5.522, "failures": [], "structure_from_the_learned_potential": {"cubic_cell_side_angstrom": 10.567, "positions_angstrom": {"Al": [[0.71, 8.69, 6.352], [4.693, 9.035, 0.403], [5.577, 8.344, 5.314], [3.759, 9.535, 3.028], [7.844, 9.089, 2.892], [4.016, 6.505, 2.677], [6.06, 3.92, 1.644], [10.28, 7.633, 3.597], [0.578, 0.787, 6.906], [7.593, 3.595, 4.208], [2.536, 4.047, 3.511], [1.904, 3.2, 8.319], [5.13, 5.466, 5.232], [7.726, 6.605, 4.842], [0.059, 3.056, 5.592], [3.958, 9.382, 8.509], [7.603, 7.888, 10.547], [9.894, 4.098, 10.03], [3.53, 10.566, 5.908], [9.484, 9.671, 8.616], [4.818, 2.482, 4.23], [9.045, 5.236, 7.334], [8.665, 5.462, 1.923], [0.268, 7.017, 9.109], [6.338, 10.543, 8.034], [1.901, 1.218, 3.84], [6.144, 0.871, 2.032], [8.298, 2.34, 7.92], [5.828, 5.951, 10.523], [8.303, 1.226, 10.449], [1.196, 5.725, 1.399], [4.814, 6.539, 7.863], [2.65, 5.457, 9.789], [7.26, 7.602, 7.509], [0.498, 1.298, 10.111]], "La": [[1.855, 5.778, 6.093], [8.602, 0.601, 5.034], [1.211, 9.168, 0.896], [3.44, 2.316, 0.606], [5.54, 3.567, 8.24]], "O": [[4.768, 10.349, 1.739], [8.678, 2.831, 9.647], [9.407, 9.159, 3.697], [1.316, 3.979, 4.676], [8.158, 0.319, 8.892], [8.074, 8.956, 1.217], [0.488, 1.236, 4.893], [9.133, 2.954, 4.529], [8.939, 6.359, 3.506], [3.477, 2.758, 8.924], [2.437, 5.651, 2.801], [6.659, 9.245, 6.746], [9.802, 0.797, 0.611], [6.811, 5.091, 4.731], [6.451, 2.38, 4.777], [7.623, 4.066, 2.437], [6.025, 6.909, 6.243], [0.799, 7.658, 4.947], [6.669, 1.657, 7.558], [6.939, 8.074, 4.122], [5.83, 7.721, 0.292], [3.933, 7.979, 7.466], [5.935, 4.088, 10.482], [8.508, 6.736, 6.477], [2.176, 10.227, 3.086], [6.441, 6.371, 8.622], [4.438, 6.841, 4.358], [4.163, 4.123, 4.332], [4.261, 5.933, 9.497], [2.365, 4.46, 0.618], [2.359, 2.512, 2.728], [1.461, 2.359, 6.899], [9.57, 1.844, 6.839], [5.473, 9.839, 9.438], [4.411, 0.121, 7.38], [3.521, 1.396, 4.801], [1.97, 4.945, 8.279], [5.264, 2.452, 2.447], [10.146, 4.808, 1.117], [1.895, 10.055, 6.399], [0.449, 7.215, 2.096], [4.364, 5.14, 6.806], [3.704, 8.106, 1.987], [0.344, 0.362, 8.652], [8.124, 8.323, 8.869], [0.875, 7.421, 7.538], [5.165, 5.485, 1.8], [9.739, 5.567, 8.987], [10.373, 8.579, 9.731], [7.83, 4.002, 7.443], [7.136, 0.111, 3.215], [0.683, 2.995, 9.626], [3.167, 9.051, 10.039], [7.747, 6.177, 0.595], [4.397, 9.514, 4.702], [6.791, 1.484, 0.604], [9.888, 9.711, 6.771], [10.38, 4.615, 6.478], [1.47, 6.645, 10.372], [1.927, 0.792, 0.357]]}}, "structure_relaxed_by_dft": {"cubic_cell_side_angstrom": 10.58, "positions_angstrom": {"Al": [[0.707, 8.699, 6.36], [4.702, 9.048, 0.404], [5.583, 8.353, 5.314], [3.758, 9.543, 3.026], [7.841, 9.096, 2.902], [4.016, 6.512, 2.678], [6.068, 3.937, 1.645], [10.292, 7.647, 3.601], [0.58, 0.789, 6.911], [7.601, 3.604, 4.215], [2.533, 4.055, 3.515], [1.92, 3.212, 8.328], [5.14, 5.475, 5.233], [7.744, 6.615, 4.853], [0.056, 3.057, 5.607], [3.95, 9.393, 8.521], [7.612, 7.901, 10.556], [9.911, 4.098, 10.051], [3.528, 10.57, 5.91], [9.49, 9.682, 8.622], [4.817, 2.488, 4.229], [9.052, 5.232, 7.354], [8.675, 5.472, 1.926], [0.267, 7.02, 9.121], [6.32, 10.554, 8.028], [1.902, 1.223, 3.845], [6.143, 0.87, 2.037], [8.314, 2.301, 7.958], [5.839, 5.963, 10.526], [8.327, 1.204, 10.48], [1.198, 5.741, 1.403], [4.824, 6.548, 7.862], [2.66, 5.477, 9.802], [7.267, 7.616, 7.514], [0.504, 1.304, 10.112]], "La": [[1.847, 5.78, 6.096], [8.619, 0.618, 5.027], [1.213, 9.187, 0.88], [3.435, 2.331, 0.608], [5.568, 3.587, 8.238]], "O": [[4.769, 10.361, 1.74], [8.712, 2.813, 9.683], [9.408, 9.166, 3.703], [1.316, 3.978, 4.689], [8.185, 0.34, 8.897], [8.062, 8.975, 1.222], [0.492, 1.242, 4.907], [9.141, 2.965, 4.546], [8.958, 6.364, 3.514], [3.496, 2.775, 8.938], [2.432, 5.664, 2.814], [6.667, 9.258, 6.746], [9.838, 0.768, 0.608], [6.826, 5.099, 4.756], [6.452, 2.394, 4.779], [7.629, 4.083, 2.447], [6.024, 6.924, 6.258], [0.798, 7.668, 4.954], [6.672, 1.653, 7.575], [6.948, 8.075, 4.128], [5.838, 7.733, 0.281], [3.937, 7.988, 7.479], [5.951, 4.097, 10.493], [8.515, 6.732, 6.492], [2.178, 10.246, 3.084], [6.456, 6.376, 8.63], [4.453, 6.851, 4.358], [4.165, 4.134, 4.331], [4.275, 5.939, 9.501], [2.376, 4.488, 0.624], [2.364, 2.517, 2.737], [1.463, 2.363, 6.916], [9.588, 1.842, 6.854], [5.47, 9.858, 9.447], [4.415, 0.108, 7.38], [3.525, 1.394, 4.807], [1.982, 4.959, 8.29], [5.27, 2.463, 2.444], [10.161, 4.82, 1.122], [1.892, 10.064, 6.401], [0.455, 7.237, 2.098], [4.373, 5.143, 6.805], [3.717, 8.114, 1.983], [0.344, 0.358, 8.658], [8.114, 8.352, 8.877], [0.865, 7.427, 7.546], [5.169, 5.499, 1.796], [9.76, 5.566, 9.003], [10.368, 8.579, 9.738], [7.86, 3.976, 7.478], [7.118, 0.099, 3.233], [0.698, 3.005, 9.639], [3.172, 9.062, 10.057], [7.758, 6.191, 0.596], [4.393, 9.515, 4.706], [6.811, 1.469, 0.613], [9.896, 9.719, 6.777], [10.393, 4.609, 6.5], [1.468, 6.658, 10.383], [1.941, 0.799, 0.335]]}}, "run_times": ["melt and quench on the learned potential PET-MAD-S 1.6 (with VASP's single points, to correct its pressure), 6 runs (100 atoms): 5,329 to 7,285 s each on 4 vCPUs (AMD EPYC).", "r²SCAN+rVV10 relaxation in VASP, 6 runs (100 atoms): 277 to 762 s each on 16 vCPUs (AMD EPYC, Intel Xeon).", "r²SCAN response to a field in VASP, 4 runs (100 atoms): 789 to 1,455 s each on 16 vCPUs (AMD EPYC, Intel Xeon).", "r²SCAN+rVV10 force constants in VASP, 4 runs (100 atoms): 581 to 1,148 s each on 16 vCPUs (AMD EPYC, Intel Xeon).", "r²SCAN+rVV10 elastic constants in VASP, 6 runs (100 atoms): 857 to 1,275 s each on 16 vCPUs (AMD EPYC, Intel Xeon).", "HSE06 levels in VASP, 4 runs (100 atoms): 142 to 311 s each on 16 vCPUs (AMD EPYC, Intel Xeon).", "r²SCAN+U levels in VASP, 4 runs (100 atoms): 128 to 319 s each on 4 vCPUs (AMD EPYC, Intel Xeon).", "r²SCAN+U optical spectrum in VASP, 4 runs (100 atoms): 445 to 734 s each on 16 vCPUs (AMD EPYC)."]}